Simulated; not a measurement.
{"formula": "Ti5TaO12", "space_group": "C2/m", "property": "electric field gradients and quadrupole couplings", "method": {"name": "r²SCAN+U (U = 1.4 eV on Ti)", "program": "dft", "known_error": "In our tests on 74 crystals, none a known magnet or with a U, 83 quadrupole couplings lay typically 10% from the measured ones, but small ones can be far off, and in four salts with nearly degenerate d orbitals Fe's Mössbauer splittings were mostly 1.6 to 3 times too large."}, "notes": ["The gradients are for atoms at rest. Vzz is the tensor's principal value of largest size. A coupling is the size of eQVzz/h, for the isotope's tabulated quadrupole moment Q (Stone, IAEA, INDC(NDS)-0833, 2021). A site's number counts its element's sites in the structure's order.", "Spin–orbit coupling is left out, which can move the gradients at and beside Ta. In our tests it moved some heavy elements' by next to nothing, and Bi's in Bi₂Se₃ by over half.", "The gradients are those of the magnetic state, whose order, uneven filling of the orbitals or slight distortion can give a site a gradient or an asymmetry that the structure's symmetry forbids. Where it makes a site's atoms differ, the largest is given. An NQR line leaves out the hyperfine field of that order, which would split it.", "The remaining notes are on the crystal's structure and ground state.", "The ground state's two gaps alone don't show whether spin–orbit coupling has inverted the bands.", "r²SCAN+U can choose the wrong magnetic order, or give one to a crystal that really has none.", "A U can give moments to a compound with one d electron that really has none, as it does the metal SrVO₃, and VO₂, whose ions really pair."], "caution": "The crystal's structure or ground state is in some doubt; see the notes after the results.", "values": {"sites": {"Ti1": {"Vzz_1e21_V_per_m2": 2.81, "asymmetry": 0.54, "Vzz_axis": "at 90° to its shortest bond (to O)", "isotope": "49Ti", "quadrupole_coupling_size_MHz": 16.8, "highest_NQR_line_MHz": 3.49}, "Ti2": {"Vzz_1e21_V_per_m2": -2.27, "asymmetry": 0.3, "Vzz_axis": "at 39° to its shortest bond (to O)", "isotope": "49Ti", "quadrupole_coupling_size_MHz": 13.6, "highest_NQR_line_MHz": 2.88}, "Ti3": {"Vzz_1e21_V_per_m2": 4.05, "asymmetry": 0.36, "Vzz_axis": "towards a neighbouring O", "isotope": "49Ti", "quadrupole_coupling_size_MHz": 24.2, "highest_NQR_line_MHz": 5.11}, "Ta": {"Vzz_1e21_V_per_m2": -14.1, "asymmetry": 0.34, "isotope": "181Ta", "quadrupole_coupling_size_MHz": 1084, "highest_NQR_line_MHz": 230}, "O1": {"Vzz_1e21_V_per_m2": -2.32, "asymmetry": 0.62, "isotope": "17O", "quadrupole_coupling_size_MHz": 1.43, "highest_NQR_line_MHz": 0.404}, "O2": {"Vzz_1e21_V_per_m2": -3.36, "asymmetry": 0.39, "isotope": "17O", "quadrupole_coupling_size_MHz": 2.08, "highest_NQR_line_MHz": 0.607}, "O3": {"Vzz_1e21_V_per_m2": -3.35, "asymmetry": 0.49, "isotope": "17O", "quadrupole_coupling_size_MHz": 2.07, "highest_NQR_line_MHz": 0.596}, "O4": {"Vzz_1e21_V_per_m2": -3.28, "asymmetry": 0.53, "isotope": "17O", "quadrupole_coupling_size_MHz": 2.03, "highest_NQR_line_MHz": 0.58}, "O5": {"Vzz_1e21_V_per_m2": 2.94, "asymmetry": 0.67, "isotope": "17O", "quadrupole_coupling_size_MHz": 1.82, "highest_NQR_line_MHz": 0.509}}}, "structure": {"cell": {"a": 8.862, "b": 6.589, "c": 7.2, "beta": 113.13}, "sites": [["Ti", "2a", 0, 0, 0], ["Ti", "4i", 0.3377, 0, 0.328], ["Ti", "4i", 0.3433, 0, 0.8424], ["Ta", "2c", 0, 0, 0.5], ["O", "4g", 0, 0.2956, 0], ["O", "4i", 0.1024, 0, 0.2969], ["O", "4i", 0.2327, 0, 0.0382], ["O", "4i", 0.4357, 0, 0.6301], ["O", "8j", 0.1645, 0.1989, 0.6646]], "relaxed_in": "r²SCAN+U (U = 1.4 eV on Ti)", "starting_structure": "a guess, made by putting other elements into another crystal's structure, and relaxing or resizing it with learned potentials"}, "ground_state": {"method": "r²SCAN+U", "program": "dft", "energy_above_hull_meV_per_atom": 10, "magnetic_order": "ferromagnetic", "kind_of_order_is_decided_in_this_method": false}, "notes_on_the_results": {"notes": ["The remaining notes are on the crystal's structure and ground state.", "The magnetic order is undecided, since the lowest states are too close to rank with confidence.", "The gap depends on the order: in r²SCAN+U and on the same k-points, another state, with opposed spins and no net moment, has a gap that is 0.12 eV wider.", "The electrons with a U may settle in several states, and this is the lowest that a search found in this cell."]}, "run_times": {"this_property": ["r²SCAN+U single point with electric field gradients (18 atoms, 486 k-points, spin-polarised): 33 s on 16 vCPUs (AMD EPYC)."]}}